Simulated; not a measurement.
{"formula": "BiP5O14", "space_group": "Pnma", "property": "relaxed structure and formation energy", "method": {"name": "r²SCAN", "program": "dft", "known_error": "On oxides and halides in our tests, it missed measured formation enthalpies by 0.07 eV per atom and volumes by 1% on average. Its competing phases and elements may have used any of our builds. Put on one zero, their energies agreed within 0.13 meV per atom in nine of ten, but about one magnetic run in fifty ended in another state."}, "notes": ["A learned potential took the relaxation's first steps, and DFT finished it. No distortion of lower symmetry was looked for, except any that an order of spins or orbitals brings, so the crystal may be unstable against one.", "The values with spin–orbit coupling rest on a further run, with no atom moved. All the others leave it out. In our tests on four compounds of Pb, formation energies lay 0.12 eV per atom below measured enthalpies on average without the coupling, and 0.03 below with it.", "The hull is built from a list of measured and predicted phases of these elements, in the same method. Most of those were relaxed by a learned potential and then loosely by DFT, which in a few left the potential's cell as it was.", "Without spin–orbit coupling, which lowers free atoms of Tl, Pb, Bi and Po, the cohesive energy is too high.", "A label such as P1 counts that element's sites, in the structure's order.", "The formation energy is relative to rhombohedral Bi, black P (measured enthalpies usually start from red P or else from white P, which lies higher) and O₂ molecules.", "Our list of phases has no other structure of this formula, so none was compared.", "The relaxed crystal is itself among the listed phases, one from the Materials Project.", "With spin–orbit coupling a gap in r²SCAN is usually too narrow, so it needn't be nearer the real one than the gap without."], "caution": "Some of these results are doubtful; see the notes after them.", "values": {"formation_energy_eV_per_atom": -2.166, "energy_above_hull_meV_per_atom": 0, "cohesive_energy_eV_per_atom": 5.12, "band_gap_eV": 6.03, "gap_is_direct": false, "least_direct_gap_eV": 6.08, "density_g_per_cm3": 3.76, "volume_Å3_per_atom": 12.97, "magnetic_order": "none", "formation_energy_with_spin_orbit_eV_per_atom": -2.134, "band_gap_with_spin_orbit_eV": 4.89, "least_direct_gap_with_spin_orbit_eV": 4.91, "dimensions_of_bonding": 3, "is_polar": false, "nearest_neighbours_Å": {"P–O": 1.46, "Bi–O": 2.32}, "neighbours": {"Bi": "8 O at 2.32 to 2.55 Å", "P1, P2 and P3": "4 O at 1.46 to 1.62 Å", "O1, O2, O3, O6 and O8": "1 P at 1.46 to 1.48 Å and 1 Bi at 2.32 to 2.55 Å (P–O–Bi 131 to 180°)", "O4, O5 and O7": "2 P at 1.57 to 1.62 Å (131 to 139° apart)"}, "lowest_mixture_of_other_formulas": [{"formula": "BiP3O9", "space_group": "P2_1/c", "share_of_atoms": 0.65, "formation_energy_eV_per_atom": -2.166, "structure_is_from": "the Materials Project"}, {"formula": "P2O5", "space_group": "Pnma", "share_of_atoms": 0.35, "formation_energy_eV_per_atom": -2.118, "structure_is_from": "the Materials Project"}], "energy_above_that_mixture_meV_per_atom": -17}, "structure": {"cell": {"a": 8.769, "b": 12.963, "c": 9.127}, "sites": [["Bi", "4c", 0.0227, 0.25, 0.0641], ["P", "4c", 0.4315, 0.25, 0.0036], ["P", "8d", 0.0082, 0.5835, 0.2976], ["P", "8d", 0.2438, 0.5634, 0.7714], ["O", "4c", 0.2745, 0.25, 0.9426], ["O", "4c", 0.4645, 0.25, 0.1619], ["O", "8d", 0.007, 0.634, 0.1546], ["O", "8d", 0.0258, 0.1544, 0.5673], ["O", "8d", 0.114, 0.5031, 0.6793], ["O", "8d", 0.1571, 0.111, 0.1585], ["O", "8d", 0.1635, 0.5317, 0.3434], ["O", "8d", 0.1763, 0.623, 0.8926]], "relaxed_in": "r²SCAN", "before_relaxation": {"source": "a calculated one from the Materials Project", "space_group": "Pnma", "cell": {"a": 8.747, "b": 12.933, "c": 9.068}, "sites": [["Bi", "4c", 0.0215, 0.25, 0.0624], ["P", "4c", 0.4311, 0.25, 0.0052], ["P", "8d", 0.0077, 0.5838, 0.2984], ["P", "8d", 0.2442, 0.5633, 0.772], ["O", "4c", 0.2746, 0.25, 0.9427], ["O", "4c", 0.4632, 0.25, 0.1642], ["O", "8d", 0.0071, 0.6351, 0.1554], ["O", "8d", 0.0256, 0.1544, 0.5656], ["O", "8d", 0.1152, 0.5022, 0.68], ["O", "8d", 0.1571, 0.1112, 0.1588], ["O", "8d", 0.1623, 0.5314, 0.3441], ["O", "8d", 0.1761, 0.6224, 0.8939]]}}, "notes_on_the_results": {"notes": ["Through its 8 O, Bi shares corners with 8 P. Through their 4 O, P1 and P3 each share corners with 2 Bi and 2 P (P–O–P 131 to 139°). Through its 4 O, P2 shares corners with 1 Bi and 3 P (P–O–P 131 to 139°).", "No moments survive from a start with parallel spins.", "The band gap is indirect, from a point near k = (0.36, 0, 0) to the zone-boundary point k = (0, 0.5, 0.5). The least direct gap lies at a point near k = (0.42, 0, 0.33). Here k is in the reciprocal axes of the conventional cell.", "Its band edges weren't searched for again with spin–orbit coupling, so its gap with that may be too wide.", "Without spin–orbit coupling, a wide gap in r²SCAN of an oxide of Bi is typically within about 10% of the measured edge of absorption."]}, "run_times": {"relaxation_and_ground_state": ["The learned potential PET-MAD, first guess at the structure, which DFT may not use (80 atoms): 15 s on 4 vCPUs (Intel Xeon).", "r²SCAN single point, 3 runs (80 atoms): from 10 s (8 k-points) to 21 s (36 k-points) on 16 vCPUs (AMD EPYC), summing to 52 s.", "r²SCAN relaxation (80 atoms, 12 k-points, 8 steps): 31 s on 16 vCPUs (AMD EPYC).", "r²SCAN single point with band energies, 3 runs (80 atoms, 12 k-points): from 36 s (bands at 31 k-points) to 59 s (bands at 49 k-points) on 16 vCPUs, summing to 2.2 min.", "r²SCAN+SOC single point with band energies (80 atoms, 8 k-points, bands at 15 k-points): 80 s on 16 vCPUs (AMD EPYC).", "Together these used 80 vCPU-minutes."]}}